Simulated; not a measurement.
{"material": "amorphous SiO₂/largely crystalline HfO₂ with an oxide layer of 50% B and 50% Ba, at 10.9×10¹⁴ cations/cm²", "family": "thinner and thicker dipole layers between amorphous silica and largely crystalline hafnia", "design": {"dopant": "B", "codopant": "Ba", "share": 50, "cations": 12}, "added_cations_1e14_per_cm2": {"B": 5.44, "Ba": 5.44}, "method": "Learned potentials made this structure. NEP89 quenched the two films, and PET-MAD relaxed them, and then, with every mass set to 25 u, melted the middle of the stack at 5000 K, held it at 3200 K for 4.5 ps, cooled it to 1400 K in 9 ps and then to 100 K, and relaxed it. r²SCAN at 500 eV (PAW, Γ point, dipole correction) then relaxed it for up to 12 steps, towards 0.12 eV/Å. Atoms tagged 0 stayed where the potentials put them, and those tagged 2 moved as one body. The undoped stacks' and crystalline oxides' values were calculated beforehand in the DFT code, with the same PAW files. A threshold shift is the vacuum step of a blank, which is the same stack with a layer of HfO₂, less this stack's. The blank's layer has as many cations as this one. What HSE06 adds to the blank is taken from a blank with eight. No cell was tested for whether bonds still join the silica to the hafnia.", "check_against_measurements": "At this dose the method failed its check. With La, Al and Y, mean shifts from the blank were 0.37 V off, where predicting no shift gives 0.29, though the three came out in the measured order. From the stack with no layer, which wasn't the check's zero, they were 0.20 V off. The measured values were interpolated or scaled from other doses, and the other elements and quantities are unchecked at this one. No measured shift was compared for B. No measured shift was compared for Ba.", "limits": "There is no silicon channel, gate metal or fixed charge, and the layer was put at the interface by hand. The potentials have no explicit long-range electrostatics. PET-MAD's energies favour large dipoles more than r²SCAN's do, so it probably exaggerates differences between layers. The slab's free faces can set its gap. The melt's height is fixed by an assumed volume for each oxide, which the added thickness mostly repeats.", "note": "This is one small glass. Its step scatters from glass to glass by 0.6 to 1.2 V, depending on the layer, so only the mean of many is a prediction. A state's shares are as the DFT code divides it among the atoms, and another division would give other shares.", "zero_of_the_shifts": "The blank only adds HfO₂ to HfO₂, which should shift nothing, yet its vacuum step lies 0.41 ± 0.05 V from that of the stack with no layer, for an unknown cause. So the zero of these shifts is unsure by about that much, and those from the blank were mostly more negative than the measured ones.", "threshold_shift_of_all_cells_V": {"mean": -1.171, "standard_error": 0.091, "cells": 126, "mean_from_the_stack_with_no_layer": -0.758}, "r2SCAN": {"vacuum_step_hafnia_less_silica_eV": 0.105, "slab_gap_eV": 3.474, "highest_filled_state_shares": {"O": 0.91, "Si": 0.0, "Hf": 0.01, "B": 0.02, "Ba": 0.06}, "lowest_empty_state_shares": {"O": 0.66, "Si": 0.34, "Hf": 0.0, "B": 0.0, "Ba": 0.01}, "threshold_shift_V": -0.849, "largest_force_left_eV_per_angstrom": 0.088, "dopants": {"B": {"effective_coordination_number": 2.75, "oxygen_bond_angstrom": 1.354, "share_of_its_oxygens_on_Si": 0.0, "share_of_its_oxygens_on_Hf": 0.59}, "Ba": {"effective_coordination_number": 5.84, "oxygen_bond_angstrom": 2.737, "share_of_its_oxygens_on_Si": 0.25, "share_of_its_oxygens_on_Hf": 0.5}}, "Si_O_Si_bridges": 47, "oxygens_on_one_Si": 2, "O_O_bonds": 0}, "structure_from_the_learned_potentials": {"cell_angstrom": [10.5, 10.5, 30.0], "elements": "O O O Si O Si O Si O O O Si Si O Si O Si O O Si O O O Si Si O O O Si Si O Si O Si O Si O Si O Si O O Si O Si O O O O Si O O O O O O O O O O Si O Si O Si O O O O O Si O Hf Hf O Hf O O O O O O Hf O Hf Hf O Hf O Hf O O O O O Hf Hf Hf O O Hf O Hf O O O O Hf Hf O O O Hf O O O Hf O O Hf O O O Hf O O O O O O Hf O Hf O O O Hf O O Hf O O Hf O O O B Ba B O Ba B O Ba O O O B O O Ba Ba O B O O O Ba B O O", "tags": "111010011010001111101001000000111001010101100100101101010011110010001110222112122122121111221112111212121121212122121122212221212111212212121221111111111111111111111111111", "positions_angstrom": [[2.689, 5.611, 9.666], [5.942, 2.854, 10.536], [4.468, 0.708, 9.624], [3.048, 6.274, 8.246], [6.024, 6.405, 9.827], [3.704, 4.766, 5.781], [3.866, 1.414, 7.292], [5.106, 1.485, 10.9], [0.13, 8.859, 11.931], [5.513, 8.206, 5.167], [6.67, 5.136, 11.902], [8.765, 9.824, 6.099], [5.03, 0.634, 8.108], [2.208, 0.648, 5.343], [1.748, 8.778, 11.531], [6.0, 0.205, 11.543], [5.67, 7.534, 8.719], [8.046, 8.929, 11.215], [8.42, 1.569, 9.658], [8.962, 6.721, 6.29], [4.278, 5.991, 11.799], [8.94, 5.704, 7.57], [10.147, 10.12, 5.255], [2.763, 5.809, 11.258], [7.987, 1.631, 8.086], [7.657, 6.452, 5.32], [0.04, 3.918, 8.727], [5.44, 9.821, 7.217], [5.764, 9.775, 5.61], [8.961, 4.293, 8.367], [2.593, 9.483, 12.645], [6.476, 9.208, 11.048], [0.749, 1.289, 8.856], [3.611, 1.467, 5.691], [2.461, 5.691, 5.178], [5.763, 6.412, 11.414], [8.666, 0.412, 7.289], [9.014, 1.926, 11.133], [1.766, 6.825, 7.425], [0.842, 10.165, 8.919], [6.324, 6.992, 7.364], [8.038, 4.379, 9.715], [2.452, 2.804, 11.813], [6.371, 1.542, 8.159], [6.106, 6.777, 5.758], [9.328, 0.53, 11.86], [8.414, 3.063, 7.437], [5.112, 5.533, 5.355], [1.865, 9.464, 9.999], [1.471, 6.856, 5.816], [6.099, 8.922, 9.486], [9.898, 9.669, 9.521], [4.819, 0.511, 5.015], [2.402, 4.461, 12.093], [8.879, 8.308, 6.695], [4.003, 2.12, 11.909], [3.632, 4.993, 7.402], [3.628, 3.132, 5.369], [1.948, 7.151, 11.542], [10.366, 2.736, 10.939], [9.487, 9.595, 11.082], [5.882, 7.962, 11.953], [1.202, 9.896, 5.761], [1.726, 8.403, 5.282], [7.146, 3.864, 10.974], [1.096, 9.805, 7.366], [4.09, 7.516, 8.445], [7.354, 10.024, 5.282], [8.019, 2.897, 11.954], [2.243, 2.843, 10.178], [0.754, 2.726, 9.584], [10.402, 6.494, 5.549], [4.163, 9.418, 24.551], [9.42, 9.413, 24.564], [5.31, 0.665, 24.985], [3.08, 9.521, 20.842], [9.633, 4.118, 21.065], [0.384, 2.413, 23.167], [6.993, 9.551, 15.161], [5.636, 5.917, 23.166], [5.306, 4.168, 24.981], [4.656, 0.383, 17.846], [4.159, 5.915, 24.551], [8.166, 2.414, 22.98], [3.554, 3.943, 17.509], [1.501, 0.665, 23.449], [9.524, 0.59, 21.083], [2.752, 0.653, 17.365], [10.273, 5.88, 19.29], [8.682, 5.943, 20.833], [0.387, 9.415, 23.168], [8.161, 5.917, 22.98], [2.168, 9.92, 19.086], [3.218, 5.384, 16.123], [7.105, 4.1, 21.4], [1.496, 7.664, 23.445], [5.901, 4.4, 19.794], [3.261, 2.484, 20.828], [9.324, 7.8, 20.958], [2.87, 0.67, 24.924], [0.489, 0.699, 19.662], [0.063, 7.66, 24.979], [3.09, 5.784, 20.855], [5.306, 7.666, 24.982], [1.79, 4.148, 21.318], [7.146, 9.803, 19.104], [8.124, 0.666, 24.942], [5.819, 0.764, 19.392], [4.16, 2.415, 24.553], [4.365, 4.177, 21.219], [2.909, 5.912, 22.962], [2.233, 7.64, 21.138], [1.497, 4.163, 23.446], [2.915, 9.426, 22.964], [5.32, 3.439, 16.336], [5.641, 9.418, 23.172], [8.373, 2.393, 20.886], [9.793, 2.355, 19.321], [2.866, 4.166, 24.92], [9.418, 2.411, 24.563], [0.381, 5.912, 23.163], [4.303, 0.757, 20.791], [8.121, 7.666, 24.937], [6.751, 4.166, 23.462], [0.063, 4.162, 24.981], [4.056, 7.588, 16.595], [2.913, 2.413, 22.963], [7.487, 5.66, 19.338], [2.867, 7.667, 24.914], [6.99, 0.731, 21.316], [8.32, 9.475, 20.715], [4.995, 6.4, 20.308], [9.415, 5.911, 24.562], [9.816, 9.677, 18.883], [8.12, 4.164, 24.936], [8.17, 9.423, 22.981], [0.571, 3.971, 19.595], [0.067, 0.662, 24.984], [1.764, 0.668, 21.34], [6.755, 0.666, 23.466], [6.751, 7.746, 21.238], [5.64, 2.416, 23.173], [6.75, 7.666, 23.463], [0.454, 0.652, 17.478], [7.032, 2.505, 19.285], [9.633, 9.397, 16.461], [10.161, 5.611, 17.88], [8.61, 2.811, 16.925], [5.543, 7.644, 20.576], [7.251, 4.896, 16.388], [1.682, 7.704, 17.459], [10.066, 10.037, 17.524], [4.491, 2.875, 19.131], [0.662, 0.255, 14.277], [2.501, 9.952, 15.909], [1.656, 2.123, 12.961], [8.493, 1.062, 14.948], [4.093, 6.476, 15.836], [2.514, 5.089, 19.019], [2.762, 2.444, 16.53], [4.462, 4.054, 14.059], [7.534, 7.557, 17.13], [5.36, 5.108, 17.894], [6.058, 4.51, 16.81], [0.094, 4.321, 17.599], [9.862, 6.539, 17.003], [1.899, 2.308, 19.282], [4.476, 9.029, 14.447], [7.796, 0.018, 15.097], [4.815, 8.738, 20.243], [4.856, 6.41, 14.703]]}, "structure_after_r2SCAN": {"cell_angstrom": [10.5, 10.5, 30.0], "elements": "O O O Si O Si O Si O O O Si Si O Si O Si O O Si O O O Si Si O O O Si Si O Si O Si O Si O Si O Si O O Si O Si O O O O Si O O O O O O O O O O Si O Si O Si O O O O O Si O Hf Hf O Hf O O O O O O Hf O Hf Hf O Hf O Hf O O O O O Hf Hf Hf O O Hf O Hf O O O O Hf Hf O O O Hf O O O Hf O O Hf O O O Hf O O O O O O Hf O Hf O O O Hf O O Hf O O Hf O O O B Ba B O Ba B O Ba O O O B O O Ba Ba O B O O O Ba B O O", "tags": "111010011010001111101001000000111001010101100100101101010011110010001110222112122122121111221112111212121121212122121122212221212111212212121221111111111111111111111111111", "positions_angstrom": [[2.69, 5.606, 9.657], [5.967, 2.829, 10.503], [4.484, 0.685, 9.624], [3.048, 6.274, 8.246], [5.99, 6.375, 9.833], [3.704, 4.766, 5.781], [3.866, 1.414, 7.292], [5.14, 1.465, 10.895], [0.222, 8.964, 11.973], [5.513, 8.206, 5.167], [6.631, 5.115, 11.896], [8.765, 9.824, 6.099], [5.03, 0.634, 8.108], [2.208, 0.648, 5.343], [1.814, 8.77, 11.52], [6.058, 0.186, 11.511], [5.672, 7.512, 8.732], [8.122, 8.913, 11.202], [8.44, 1.578, 9.65], [8.962, 6.721, 6.29], [4.24, 6.098, 11.788], [8.94, 5.704, 7.57], [10.147, 10.12, 5.255], [2.749, 5.822, 11.253], [7.987, 1.631, 8.086], [7.657, 6.452, 5.32], [0.04, 3.918, 8.727], [5.44, 9.821, 7.217], [5.764, 9.775, 5.61], [8.961, 4.293, 8.367], [2.763, 9.4, 12.597], [6.555, 9.186, 11.023], [0.79, 1.3, 8.843], [3.611, 1.467, 5.691], [2.461, 5.691, 5.178], [5.75, 6.41, 11.434], [8.666, 0.412, 7.289], [9.023, 1.94, 11.134], [1.766, 6.825, 7.425], [0.879, 10.176, 8.928], [6.324, 6.992, 7.364], [8.034, 4.393, 9.709], [2.513, 2.808, 11.82], [6.371, 1.542, 8.159], [6.106, 6.777, 5.758], [9.312, 0.555, 11.878], [8.414, 3.063, 7.437], [5.112, 5.533, 5.355], [1.916, 9.46, 9.981], [1.471, 6.856, 5.816], [6.157, 8.895, 9.466], [9.943, 9.702, 9.55], [4.819, 0.511, 5.015], [2.441, 4.464, 12.084], [8.879, 8.308, 6.695], [4.052, 2.098, 11.916], [3.632, 4.993, 7.402], [3.628, 3.132, 5.369], [1.86, 7.128, 11.497], [10.385, 2.735, 10.94], [9.544, 9.63, 11.118], [5.965, 7.956, 11.933], [1.202, 9.896, 5.761], [1.726, 8.403, 5.282], [7.138, 3.865, 10.967], [1.096, 9.805, 7.366], [4.09, 7.516, 8.445], [7.354, 10.024, 5.282], [8.033, 2.922, 11.942], [2.266, 2.838, 10.187], [0.774, 2.732, 9.591], [10.402, 6.494, 5.549], [4.892, 9.961, 24.59], [10.149, 9.956, 24.602], [6.039, 1.208, 25.024], [3.8, 10.061, 20.886], [10.33, 4.66, 21.1], [1.113, 2.956, 23.206], [7.416, 9.868, 15.023], [6.364, 6.46, 23.205], [6.035, 4.711, 25.02], [5.299, 0.857, 17.904], [4.888, 6.457, 24.59], [8.895, 2.956, 23.02], [4.156, 4.317, 17.648], [2.23, 1.208, 23.488], [10.242, 1.125, 21.133], [3.399, 1.037, 17.336], [10.924, 6.406, 19.289], [9.354, 6.479, 20.865], [1.116, 9.958, 23.207], [8.89, 6.46, 23.019], [2.864, 10.43, 19.125], [3.645, 5.715, 16.261], [7.815, 4.65, 21.42], [2.225, 8.207, 23.484], [6.605, 4.919, 19.814], [3.956, 3.004, 20.874], [10.028, 8.317, 21.015], [3.599, 1.213, 24.963], [1.193, 1.234, 19.706], [0.792, 8.202, 25.018], [3.805, 6.306, 20.912], [6.034, 8.208, 25.021], [2.489, 4.673, 21.354], [7.854, 10.337, 19.14], [8.853, 1.208, 24.981], [6.504, 1.278, 19.434], [4.889, 2.957, 24.592], [5.071, 4.704, 21.242], [3.638, 6.454, 23.001], [2.966, 8.177, 21.155], [2.226, 4.706, 23.485], [3.644, 9.969, 23.003], [5.849, 3.91, 16.317], [6.37, 9.961, 23.211], [9.074, 2.919, 20.916], [10.499, 2.872, 19.36], [3.595, 4.709, 24.959], [10.147, 2.954, 24.602], [1.11, 6.455, 23.202], [5.01, 1.283, 20.856], [8.85, 8.209, 24.976], [7.48, 4.709, 23.502], [0.792, 4.705, 25.02], [4.64, 7.88, 16.472], [3.642, 2.956, 23.002], [8.15, 6.225, 19.354], [3.596, 8.21, 24.953], [7.7, 1.275, 21.343], [9.035, 10.001, 20.749], [5.688, 6.942, 20.334], [10.144, 6.454, 24.601], [10.52, 10.167, 19.001], [8.849, 4.707, 24.976], [8.899, 9.966, 23.02], [1.239, 4.514, 19.634], [0.796, 1.205, 25.023], [2.48, 1.227, 21.359], [7.484, 1.209, 23.505], [7.455, 8.276, 21.271], [6.369, 2.958, 23.212], [7.479, 8.209, 23.502], [1.108, 1.084, 17.513], [7.738, 3.032, 19.306], [10.131, 9.885, 16.608], [10.777, 6.109, 17.876], [9.297, 3.232, 16.881], [6.248, 8.181, 20.607], [7.856, 5.285, 16.443], [2.401, 8.053, 17.718], [10.685, 10.495, 17.632], [5.209, 3.341, 19.206], [0.972, 0.199, 14.384], [3.103, 10.316, 15.903], [1.714, 2.128, 12.966], [8.884, 1.414, 14.927], [4.501, 6.737, 15.761], [3.176, 5.62, 19.087], [3.413, 2.846, 16.521], [4.373, 4.126, 14.256], [8.106, 7.973, 17.169], [5.951, 5.534, 17.916], [6.633, 4.931, 16.809], [0.709, 4.817, 17.625], [10.502, 7.053, 17.008], [2.619, 2.877, 19.268], [4.863, 9.225, 14.323], [8.157, 0.387, 15.008], [5.531, 9.285, 20.268], [5.037, 6.563, 14.523]]}, "run_times": ["melt and quench of 2 cells with the learned potential PET-MAD, 64 runs (171 atoms): 2,115 to 7,243 s each on 4 vCPUs (AMD EPYC, Intel Xeon).", "r²SCAN relaxation, 126 runs (171 atoms): 145 to 894 s each on 16 vCPUs (AMD EPYC, Intel Xeon).", "HSE06 single point, 4 runs (171 atoms): 556 to 896 s each on 16 vCPUs (AMD EPYC, Intel Xeon)."]}